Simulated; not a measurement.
{"title": "The residual resistivity of HfN (rock salt) with vacancies on sites of Hf, 5.8 for each 100 of all its sites, which is 12% of its Hf sites", "composition, at.%": {"Hf": 46.9, "N": 53.1}, "the perfect crystal": "HfN (rock salt), Fm-3m (225)", "series": ["The residual resistivity of HfN (rock salt) with vacancies on sites of Hf", "The residual resistivity of HfN (rock salt) with defects, about 6 for each 100 of all the crystal's sites", "The residual resistivity of nitrides with vacancies on sites of the other element, about 6 for each 100 of all the crystal's sites"], "method": "The Kubo–Greenwood formula, summed by our own script on the levels and velocities of plane-wave PAW DFT in VASP 6.6.1, in r²SCAN, PBEsol and LDA, all on structures that PBEsol relaxed at 520 eV on 2×2×2 k-points. Each method has one self-consistent run on each cell, on 8 other inequivalent k-points, at 400 eV, with a Gaussian smearing of 0.1 eV and the PBE PAW datasets N and Hf_pv. The runs have no spin, and no moments were tried. A periodic cell conducts perfectly by itself, so each one's conductivity, as a mean over directions, was summed with an added scattering rate η of 0.1 to 0.5 eV (a Lorentzian's half width), and fitted to 1/(ρ + aη) + cη. The result is the cells' mean ρ, and the extrapolation is our own. The atoms are at rest, so it leaves out phonons, as well as grain boundaries, surfaces, spin–orbit coupling and localisation beyond the cell.", "structures found by": "Three supercells of different shapes each had 104 Hf and 104 N sites. In each, 12 random Hf atoms were taken out. Each cell was shaken and relaxed on the learned potential PET-MAD, and PBEsol then relaxed its atoms and its cell. The disorder is frozen in, and wasn't annealed. We didn't calculate whether the crystal would hold so much, or would hold it in this form, so a real film may instead have other defects, clusters or a second phase.", "our tests": "We compared about 680 of our results with about 3 defects for each 100 sites, in PBEsol, with the dilute limit by another method and program, which they needn't match exactly. In hosts with ample carriers, about 530 defects with no spin gave a median of 0.99 times that limit, with four fifths between 0.78 and 1.22 times, and all between 0.3 and 2.5. Another 70 weak scatterers, whose limit is under 5 µΩ·cm, gave 0.8 to 2.3 times, and 34 that were run with spin 0.2 to 1.9. In semimetals and other hosts with few carriers, 46 gave 0.1 to 3.3 times. That leaves out the cases that we call unresolved and ten whose guests lay in another place, and no larger amount was compared. The functionals share these errors, so their spread is no bound on them.", "lab check": "This method narrowly passed its lab check on crystals. r²SCAN (or PBEsol, for three with moments) was off by a factor of 1.32 on average, where our limit for passing is 1.35, against the measured residual resistivities of 21 crystals with 2 to 26% of vacancies or solutes. It gave 0.6 to 1.3 times the measured value, but 3.5 times for one nitride whose perfect crystal is unstable. It put in the right order all ten pairs that differ only in amount, and whose measured values differ by over 20%. None had interstitials or exchanged atoms, and none was of NiAl, TiN, Ru, Mo, Rh or Ir.", "results": {"r²SCAN": {"the residual resistivity, in µΩ·cm": 54.2, "the same from each cell alone, µΩ·cm": [51.0, 68.1, 43.5], "the same from η of 0.2 to 0.6 eV, µΩ·cm": 59.1, "the same for the perfect crystal, which should give zero, µΩ·cm": 0.1, "states at the Fermi level, per eV and atom": 0.21, "the perfect crystal's states there": 0.28}, "PBEsol": {"the residual resistivity, in µΩ·cm": 53.1, "the same from each cell alone, µΩ·cm": [48.0, 68.3, 43.1], "the same from η of 0.2 to 0.6 eV, µΩ·cm": 57.8, "the same for the perfect crystal, which should give zero, µΩ·cm": 0.1, "states at the Fermi level, per eV and atom": 0.22, "the perfect crystal's states there": 0.29}, "LDA": {"the residual resistivity, in µΩ·cm": 53.4, "the same from each cell alone, µΩ·cm": [48.1, 68.6, 43.5], "the same from η of 0.2 to 0.6 eV, µΩ·cm": 58.1, "the same for the perfect crystal, which should give zero, µΩ·cm": 0.1, "states at the Fermi level, per eV and atom": 0.22, "the perfect crystal's states there": 0.29}}, "the methods' range, as % of their mean": 2, "the resistivity over the number of defects for each 100 of all the sites, µΩ·cm": {"r²SCAN": 9.4, "PBEsol": 9.2, "LDA": 9.3}, "each element's rough share of the states at the Fermi level within the atoms' spheres, in r²SCAN, %": {"Hf": 82, "N": 18}, "the relaxed cells, in PBEsol": {"density, g/cm³": 12.7, "the perfect crystal's density, g/cm³": 14.1, "swelling over the perfect crystal with as many sites, % by volume (unsure by 0.5 points or more)": -1.0, "the largest principal strain of any cell against the perfect crystal, at equal volumes, % (unsure by up to 2 points)": 0.3, "rms move of the atoms from their sites, Å": 0.14, "shortest and typical distance from an atom of the first element to the nearest of the second, Å": {"Hf–Hf": [2.99, 3.09], "Hf–N": [1.99, 2.17], "N–N": [2.86, 3.05]}}, "the first cell": {"vectors, Å": [[6.714, -8.927, 6.731], [-11.184, -6.689, 0.002], [4.476, -6.688, -11.21]], "atoms, Å": [["N", -2.26, -17.88, -4.49], ["N", -2.24, -8.9, -8.95], ["N", 6.61, -15.62, -2.22], ["N", 8.95, -13.35, -2.23], ["N", 0.0, -17.85, -2.26], ["N", 2.24, -11.14, -6.73], ["N", 4.46, -8.92, -6.74], ["N", -4.47, -13.35, -6.73], ["N", -0.02, -15.61, -4.46], ["N", 2.21, -13.36, -4.48], ["N", 4.47, -11.13, -4.5], ["N", -4.45, -15.6, -4.49], ["N", 2.21, -15.59, -2.22], ["N", 4.49, -13.39, -2.22], ["N", 6.73, -11.17, -2.21], ["N", -2.23, -15.67, -2.22], ["N", -4.48, -8.9, -6.87], ["N", 4.48, -15.61, 0.03], ["N", 6.7, -13.4, 0.03], ["N", -2.24, -17.86, 0.0], ["N", -2.25, -11.13, -6.75], ["N", 0.01, -8.9, -6.84], ["N", 2.23, -6.7, -6.65], ["N", -6.69, -11.15, -6.71], ["N", -2.24, -13.36, -4.59], ["N", -0.02, -11.21, -4.47], ["N", 2.32, -8.92, -4.51], ["N", 4.5, -6.66, -4.49], ["N", -4.46, -11.2, -4.47], ["N", 0.06, -13.34, -2.22], ["N", 2.21, -11.14, -2.24], ["N", 4.49, -8.92, -2.26], ["N", -4.54, -13.36, -2.24], ["N", 0.02, -15.59, 0.03], ["N", 2.23, -13.37, -0.09], ["N", 4.48, -11.15, 0.04], ["N", -4.44, -15.58, 0.0], ["N", -4.46, -6.77, -4.47], ["N", 4.57, -13.36, 2.26], ["N", 6.69, -11.12, 2.25], ["N", -2.19, -15.62, 2.26], ["N", -2.21, -8.89, -4.68], ["N", 0.0, -6.61, -4.47], ["N", 2.27, -4.47, -4.5], ["N", -6.83, -8.91, -4.63], ["N", -2.25, -11.07, -2.43], ["N", 0.11, -8.93, -2.08], ["N", 2.19, -6.7, -2.22], ["N", -6.72, -11.23, -2.22], ["N", -2.22, -13.51, 0.16], ["N", 0.06, -11.15, 0.0], ["N", 2.25, -8.93, -0.1], ["N", 4.5, -6.69, 0.0], ["N", -4.54, -11.16, -0.01], ["N", -0.06, -13.38, 2.26], ["N", 2.23, -11.09, 2.25], ["N", 4.63, -8.9, 2.09], ["N", -4.47, -13.38, 2.23], ["N", -6.65, -6.62, -2.26], ["N", 2.25, -13.35, 4.59], ["N", 4.44, -11.22, 4.48], ["N", -4.36, -15.61, 4.49], ["N", -4.45, -8.96, -2.03], ["N", -2.24, -6.63, -2.25], ["N", -0.03, -4.47, -2.24], ["N", -9.03, -8.92, -2.23], ["N", -2.22, -8.8, 0.2], ["N", -0.02, -6.71, 0.0], ["N", 2.22, -4.48, -0.09], ["N", -6.71, -8.97, 0.11], ["N", -2.22, -11.17, 2.38], ["N", -0.1, -8.93, 2.29], ["N", 2.24, -6.75, 2.25], ["N", -6.62, -11.19, 2.25], ["N", -2.19, -13.41, 4.5], ["N", 0.03, -11.15, 4.41], ["N", 2.09, -8.92, 4.66], ["N", 4.46, -6.64, 4.47], ["N", -0.01, -17.87, -6.72], ["N", -6.68, -4.57, -0.04], ["N", 6.81, -17.83, -4.51], ["N", 8.96, -15.63, -4.47], ["N", 0.01, -20.09, -4.49], ["N", -4.45, -6.72, -0.02], ["N", -2.25, -4.46, -0.01], ["N", 0.02, -2.24, 0.0], ["N", -8.91, -6.7, -0.01], ["N", -4.49, -8.95, 2.27], ["N", -2.23, -6.7, 2.26], ["N", -0.09, -4.48, 2.23], ["N", -4.47, -15.54, -8.97], ["N", 2.23, -15.62, -6.7], ["N", 4.49, -13.39, -6.71], ["N", 6.71, -11.18, -6.64], ["N", -2.25, -15.6, -6.7], ["N", 2.15, -17.85, -4.48], ["N", 4.45, -15.52, -4.46], ["N", 6.71, -13.4, -4.48], ["N", -2.23, -13.38, -9.01], ["N", -0.01, -11.14, -8.98], ["N", 2.24, -9.01, -8.98], ["N", -6.61, -13.38, -8.96], ["N", -4.48, -11.13, -8.98], ["N", -0.01, -13.37, -6.69], ["Hf", 6.75, -13.49, -6.81], ["Hf", 2.3, -20.06, -4.5], ["Hf", 6.79, -15.65, -4.45], ["Hf", 8.94, -13.5, -4.5], ["Hf", -0.02, -13.39, -8.96], ["Hf", 2.18, -11.17, -8.95], ["Hf", 4.48, -8.91, -8.98], ["Hf", -2.31, -17.82, -6.77], ["Hf", -0.01, -15.63, -6.7], ["Hf", 2.22, -13.38, -6.69], ["Hf", 4.53, -11.14, -6.79], ["Hf", -0.07, -17.85, -4.48], ["Hf", 2.24, -15.64, -4.48], ["Hf", 4.49, -13.35, -4.48], ["Hf", 6.73, -11.15, -4.43], ["Hf", -0.05, -20.12, -2.25], ["Hf", 2.29, -17.84, -2.34], ["Hf", 4.42, -15.64, -2.3], ["Hf", 6.75, -13.46, -2.21], ["Hf", -4.41, -13.34, -9.0], ["Hf", -2.22, -11.09, -9.04], ["Hf", -0.02, -8.87, -9.04], ["Hf", -4.48, -15.63, -6.77], ["Hf", -2.24, -13.38, -6.76], ["Hf", -0.02, -11.08, -6.73], ["Hf", 2.21, -8.88, -6.75], ["Hf", 4.46, -6.7, -6.76], ["Hf", -2.25, -15.59, -4.44], ["Hf", -0.09, -13.38, -4.41], ["Hf", 2.16, -11.1, -4.5], ["Hf", 4.53, -8.92, -4.49], ["Hf", -2.25, -17.86, -2.24], ["Hf", -0.02, -15.57, -2.22], ["Hf", 2.25, -13.35, -2.27], ["Hf", 4.49, -11.14, -2.23], ["Hf", 0.05, -17.84, -0.01], ["Hf", 2.23, -15.61, 0.13], ["Hf", 4.42, -13.39, 0.09], ["Hf", 6.7, -11.14, 0.0], ["Hf", -4.47, -11.08, -6.7], ["Hf", -2.24, -8.9, -6.7], ["Hf", 0.02, -6.74, -6.71], ["Hf", 2.25, -4.5, -6.73], ["Hf", -4.4, -13.39, -4.41], ["Hf", -2.23, -10.93, -4.46], ["Hf", 2.21, -6.73, -4.44], ["Hf", -4.41, -15.57, -2.23], ["Hf", -0.25, -11.08, -2.19], ["Hf", 2.19, -8.96, -2.3], ["Hf", 4.45, -6.7, -2.24], ["Hf", -2.2, -15.61, -0.02], ["Hf", -0.04, -13.33, 0.0], ["Hf", 2.27, -11.13, 0.1], ["Hf", 4.43, -8.91, -0.01], ["Hf", -2.21, -17.84, 2.31], ["Hf", 0.11, -15.67, 2.28], ["Hf", 4.38, -11.03, 2.28], ["Hf", -6.65, -11.01, -4.41], ["Hf", -2.28, -6.89, -4.44], ["Hf", 0.02, -4.43, -4.47], ["Hf", -4.3, -11.0, -2.24], ["Hf", -0.05, -6.84, -2.28], ["Hf", 2.26, -4.42, -2.29], ["Hf", -4.33, -13.32, -0.06], ["Hf", -0.04, -8.96, 0.06], ["Hf", 2.23, -6.72, 0.09], ["Hf", -4.46, -15.6, 2.29], ["Hf", -2.22, -13.34, 2.27], ["Hf", 0.08, -11.14, 2.2], ["Hf", 4.39, -6.76, 2.26], ["Hf", -2.12, -15.67, 4.5], ["Hf", 0.11, -13.31, 4.46], ["Hf", 2.25, -11.03, 4.42], ["Hf", -4.47, -6.97, -2.33], ["Hf", -2.34, -4.46, -2.34], ["Hf", -0.09, -2.17, -2.24], ["Hf", -6.78, -11.13, 0.0], ["Hf", -4.39, -9.01, -0.01], ["Hf", -2.24, -6.73, -0.04], ["Hf", 0.03, -4.46, 0.03], ["Hf", -4.42, -11.17, 2.23], ["Hf", -2.26, -8.98, 2.28], ["Hf", 0.11, -6.72, 2.26], ["Hf", -4.52, -13.43, 4.49], ["Hf", -2.17, -11.16, 4.58], ["Hf", 0.0, -8.97, 4.51], ["Hf", -8.94, -8.96, 0.0], ["Hf", -6.66, -6.81, -0.06], ["Hf", -4.5, -4.38, 0.01], ["Hf", -2.2, -2.14, 0.0], ["Hf", 11.11, -15.63, -4.48], ["Hf", -6.75, -8.98, 2.28]]}, "run_times": ["relaxations with the learned potential PET-MAD, and not DFT, 4 runs (196 to 208 atoms): 17 to 89 s each on 4 vCPUs (AMD EPYC, Intel Xeon).", "PBEsol relaxation, in VASP, 4 runs (196 to 208 atoms): 1,002 to 2,903 s each on 32 vCPUs (AMD EPYC, Intel Xeon).", "r²SCAN single point with optical matrix elements, in VASP, 6 runs (196 to 208 atoms): 1,180 to 2,904 s each on 32 vCPUs (AMD EPYC, Intel Xeon).", "PBEsol single point with optical matrix elements, in VASP, 6 runs (196 to 208 atoms): 1,221 to 1,705 s each on 32 vCPUs (AMD EPYC, Intel Xeon).", "LDA single point with optical matrix elements, in VASP, 6 runs (196 to 208 atoms): 1,172 to 2,125 s each on 32 vCPUs (AMD EPYC)."]}